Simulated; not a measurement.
{"formula": "CrBO3", "space_group": "R-3c", "property": "electric field gradients and quadrupole couplings", "method": {"name": "r²SCAN+U (U = 1 eV on Cr)", "program": "dft", "known_error": "In our tests on 74 crystals, none a known magnet or with a U, 83 quadrupole couplings lay typically 10% from the measured ones, but small ones can be far off, and in four salts with nearly degenerate d orbitals Fe's Mössbauer splittings were mostly 1.6 to 3 times too large."}, "notes": ["The gradients are for atoms at rest. Vzz is the tensor's principal value of largest size. A coupling is the size of eQVzz/h, for the isotope's tabulated quadrupole moment Q (Stone, IAEA, INDC(NDS)-0833, 2021).", "The gradients are those of the magnetic state, whose order, uneven filling of the orbitals or slight distortion can give a site a gradient or an asymmetry that the structure's symmetry forbids. Where it makes a site's atoms differ, the largest is given. An NQR line leaves out the hyperfine field of that order, which would split it.", "The remaining notes are on the crystal's structure and ground state.", "In our tests on oxides, the gap in r²SCAN with a U missed measured ones by 0.5 eV on average, and was about as often too wide as too narrow.", "r²SCAN+U can choose the wrong magnetic order, or give one to a crystal that really has none."], "caution": "The crystal's structure or ground state is in some doubt; see the notes after the results.", "values": {"sites": {"Cr": {"Vzz_1e21_V_per_m2": -1.1, "asymmetry": 0.0, "isotope": "53Cr", "quadrupole_coupling_size_MHz": 3.98, "highest_NQR_line_MHz": 1.99}, "B": {"Vzz_1e21_V_per_m2": 2.81, "asymmetry": 0.0, "Vzz_axis": "along c", "isotope": "11B", "quadrupole_coupling_size_MHz": 2.75, "highest_NQR_line_MHz": 1.38}, "O": {"Vzz_1e21_V_per_m2": -8.45, "asymmetry": 0.26, "isotope": "17O", "quadrupole_coupling_size_MHz": 5.23, "highest_NQR_line_MHz": 1.55}}}, "structure": {"cell": {"a": 4.585, "c": 14.306}, "sites": [["Cr", "6b", 0, 0, 0], ["B", "6a", 0, 0, 0.25], ["O", "18e", 0.3, 0, 0.25]], "relaxed_in": "r²SCAN+U (U = 1 eV on Cr)", "starting_structure": "a measured one from the Crystallography Open Database"}, "ground_state": {"method": "r²SCAN+U", "program": "dft", "energy_above_hull_meV_per_atom": 0, "magnetic_order": "ferromagnetic", "kind_of_order_is_decided_in_this_method": false}, "notes_on_the_results": {"notes": ["By Löwdin's projections, B's p orbital along the axis of Vzz holds 0.50 electrons, and the two across it 0.64 each on average. These counts move charge from anions to cations, so they compare only between sites with like neighbours, and to about 0.03 electron. So small an imbalance says little about the gradient.", "The remaining notes are on the crystal's structure and ground state.", "The magnetic order is undecided, since the lowest states are too close to rank with confidence.", "The gap depends on the order: in r²SCAN+U and on the same k-points, another state, with opposed spins and no net moment, has a gap that is 0.26 eV wider."]}, "run_times": {"this_property": ["r²SCAN+U single point with electric field gradients (10 atoms, 448 k-points, spin-polarised): 30 s on 4 vCPUs (Intel Xeon).", "r²SCAN+U single point (10 atoms, 448 k-points, spin-polarised): 33 s on 4 vCPUs (Intel Xeon).", "Together these used 4.2 vCPU-minutes."]}}